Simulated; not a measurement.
{"material": "amorphous Al₆₃Zr₂₇Hf₁₀ oxide", "nominal_atomic_percent": {"Al": 23.46, "Hf": 3.72, "O": 62.76, "Zr": 10.06}, "how_its_cells_were_made": "The learned potential PET-MAD-S 1.6 cooled 6 melts of about 102 atoms (starting temperature 3600 to 4300 K) at 79 to 94 K/ps, with its pressure corrected to DFT's, to 45% of their starting temperature, and then to 300 K in a few ps. VASP, in r²SCAN+rVV10 without spin, then relaxed each glass's atoms and volume at 0 K. Springs kept the hot anions from pairing. So fast a quench leaves more disorder than a real glass has, and the composition may really crystallise or unmix.", "cell": "Number 3 of 6. One cell's values scatter about the glass's.", "atoms_in_the_cell": {"Al": 24, "Hf": 3, "O": 64, "Zr": 11}, "structure": {"method": "A learned potential's quench, last relaxed in r²SCAN+rVV10 by our DFT code.", "cubic_cell_side_angstrom": 10.624, "positions_angstrom": {"Al": [[7.58, 6.83, 6.52], [7.88, 5.93, 0.98], [4.9, 7.97, 3.34], [6.02, 9.69, 6.34], [8.45, 0.9, 5.94], [1.7, 4.66, 4.06], [6.83, 6.22, 3.65], [1.41, 2.6, 6.35], [10.28, 8.73, 5.86], [7.33, 9.68, 3.61], [0.4, 3.81, 8.63], [7.1, 0.71, 1.16], [8.09, 5.41, 8.83], [5.94, 2.0, 7.1], [3.2, 0.59, 5.09], [5.55, 8.01, 8.41], [6.3, 8.63, 0.69], [2.27, 7.57, 0.69], [7.46, 4.07, 5.81], [1.45, 7.7, 3.65], [2.96, 10.04, 7.79], [10.08, 7.46, 9.99], [3.62, 8.32, 5.68], [6.13, 0.44, 9.31]], "Hf": [[8.7, 2.79, 10.5], [5.65, 1.84, 3.9], [3.99, 4.69, 2.29]], "O": [[7.16, 10.48, 5.2], [4.62, 2.83, 2.65], [4.49, 9.18, 7.43], [1.65, 1.38, 5.12], [6.46, 0.3, 7.56], [3.51, 6.35, 1.0], [2.98, 3.05, 7.07], [7.89, 2.2, 1.73], [5.23, 2.04, 8.75], [2.0, 4.36, 2.34], [6.38, 0.36, 2.81], [1.76, 9.08, 8.6], [0.92, 3.99, 5.43], [0.74, 7.58, 6.68], [7.43, 4.68, 10.4], [2.68, 9.83, 6.03], [6.68, 5.84, 5.34], [9.04, 6.88, 8.78], [9.06, 4.48, 4.88], [0.45, 10.55, 1.92], [10.3, 9.21, 10.34], [1.6, 3.68, 9.92], [7.84, 5.28, 2.59], [3.99, 7.35, 9.21], [4.9, 8.89, 1.8], [7.62, 1.14, 10.05], [0.25, 2.42, 3.0], [6.04, 9.21, 9.65], [9.8, 10.39, 6.12], [9.79, 3.92, 1.26], [5.41, 0.64, 0.41], [0.83, 6.18, 4.28], [9.38, 4.07, 9.1], [9.06, 7.41, 5.69], [6.42, 6.89, 0.62], [8.28, 5.21, 7.06], [5.15, 6.17, 3.1], [3.46, 6.77, 6.55], [9.04, 9.83, 3.39], [2.67, 0.84, 8.77], [2.59, 9.38, 0.52], [0.33, 2.4, 7.64], [10.46, 1.68, 10.5], [7.68, 2.34, 6.63], [1.04, 7.78, 1.97], [6.33, 6.28, 8.55], [1.17, 6.92, 10.04], [5.73, 3.75, 6.56], [3.16, 7.84, 3.96], [0.89, 5.28, 7.74], [4.75, 1.32, 5.71], [6.87, 7.99, 3.39], [4.37, 3.97, 0.32], [0.6, 9.04, 4.37], [6.75, 8.24, 7.04], [6.96, 3.24, 4.21], [2.49, 1.47, 0.65], [5.1, 8.92, 4.94], [9.22, 7.08, 0.89], [9.09, 1.65, 4.46], [3.42, 4.61, 4.48], [3.66, 0.42, 3.44], [7.71, 9.59, 1.2], [3.83, 4.8, 8.56]], "Zr": [[1.19, 10.62, 10.18], [0.98, 2.91, 1.18], [9.82, 8.97, 1.74], [8.9, 3.36, 3.18], [10.33, 5.67, 6.05], [3.84, 0.08, 1.51], [4.93, 5.75, 10.06], [4.03, 4.71, 6.46], [3.44, 2.86, 9.3], [2.04, 7.03, 8.17], [0.05, 0.53, 3.92]]}}, "density": {"method": "The volume that VASP's r²SCAN+rVV10 gave after the learned potential's quench.", "known_error": "It was 4% from the measured density (root mean square) in 45 oxide glasses and dense films.", "g_per_cm3": 4.45}, "thermal_conductivity": {"method": "Calculated by the harmonic theory of Allen and Feldman, in r²SCAN+rVV10 without spin, by our plane-wave PAW DFT code. That relaxed the cell's atoms again at its volume, to 0.003 eV/Å, and found its force constants by perturbation theory, at 500 eV and Γ. They were interpolated to 4×4×4 wavevectors, with the long-ranged forces of the Born charges. A mode's diffusivity sums its couplings to the others by the heat flux, and we gave that sum's delta function a Gaussian's standard deviation of 1.3 meV, which is four spacings of the lower half of the modes. The modes have Bose–Einstein statistics, and the structure is frozen at every temperature. Anharmonicity, the long free paths of sound waves, any electrons' heat and a film's interfaces are left out.", "known_error": "It usually reads low, and it failed its check on films. For about 55 bulk oxide glasses at room temperature, it gave a median 0.8 of the measured value, and 0.65 to 1.1 for eight in ten. About a quarter of those were measured as diffusivities, which we multiplied by our own heat capacities. For 19 oxide and nitride films the median was 0.8 too, but that range was 0.5 to 1.6, and it predicted the changes between one laboratory's films no better than assuming none. In–Zn and In–Ga–Zn oxides read 0.45 to 0.75, and no oxide of Hf or Zr could be checked. Other temperatures are nearly unchecked, and the cold values can be much lower still, as Si₃N₄'s was at 100 K.", "at_300_k_w_per_m_k": 1.1, "along_x_y_and_z_at_300_k_w_per_m_k": [0.978, 1.11, 1.2], "by_temperature_w_per_m_k": {"100 K": 0.458, "150 K": 0.688, "200 K": 0.867, "250 K": 0.999, "300 K": 1.1, "400 K": 1.22, "500 K": 1.29, "600 K": 1.34}}, "dielectric_response": {"method": "Perturbation theory in r²SCAN+rVV10 by our DFT code, on a shifted 2×2×2 mesh, with the ions' part from the harmonic modes at Γ. One soft mode can dominate that part in a cell.", "known_error": "These weren't themselves checked against measurements. In 356 oxide cells both constants were a median 2% above those of a method in VASP, whose static constant erred by about 25% against measured oxides. That one was 1.6 to 1.8 times too high for five of nine films with much La or Zr, and only 0.4 to 0.6 of the four highest measured constants, those of Nb₂O₅, SrTa₂O₆, LaLuO₃ and a bismuth borate.", "electronic_dielectric_constant": 3.49, "static_dielectric_constant": 13.2, "mean_born_charges_e": {"Al": 2.88, "Hf": 4.62, "O": -2.12, "Zr": 4.81}}, "run_times": ["r²SCAN+rVV10 relaxation, perturbation theory with a field and Allen–Feldman sums in our DFT code (102 atoms): 470 s on 16 vCPUs (AMD EPYC)."]}